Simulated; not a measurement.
{"formula": "Nb4AuC2S", "space_group": "P-6m2", "property": "plasma frequency and Fermi velocity", "method": {"name": "r²SCAN", "program": "The DFT code and BoltzTraP2 26.3.1", "known_error": "In our tests on 28 metals, its plasma frequencies missed the measured ones by 13% in the median and were mostly too high, most of all in the magnets Fe and FeSn, at 1.7 and 2.6 times the measured."}, "notes": ["BoltzTraP2 interpolated the bands from 176 irreducible k-points. The sums over the Fermi surface are at 300 K, without spin–orbit coupling. The plasma frequency is Drude's, unscreened. All electrons are taken to have one mean free path λ, which isn't calculated. Correlations that make electrons heavier are left out."], "values": {"plasma_frequency_eV": 3.68, "rms_fermi_velocity_1e5_m_per_s": 4.52, "resistivity_times_mean_free_path_1e-16_ohm_m2": 17.7, "lowest_plasma_frequency_eV": 2.76, "highest_plasma_frequency_eV": 4.06, "resistivity_times_mean_free_path_along_best_axis_1e-16_ohm_m2": 14.7, "resistivity_times_mean_free_path_along_worst_axis_1e-16_ohm_m2": 30.5}, "structure": {"cell": {"a": 3.265, "c": 12.454}, "sites": [["Nb", "2g", 0, 0, 0.3585], ["Nb", "2h", "1/3", "2/3", 0.1771], ["Au", "1a", 0, 0, 0], ["C", "2i", "2/3", "1/3", 0.2631], ["S", "1d", "1/3", "2/3", 0.5]], "relaxed_in": "r²SCAN", "starting_structure": "a calculated one from the Open Quantum Materials Database"}, "ground_state": {"method": "r²SCAN", "program": "dft", "energy_above_hull_meV_per_atom": 0, "magnetic_order": "none"}, "notes_on_the_results": {"notes": ["The plasma frequency is 4.06 eV in the ab plane and 2.76 along c, with a root mean square of 3.68. On their own k-mesh, these sums have 0.36 states per eV and atom at the Fermi level.", "The resistivity times λ is 14.7 × 10⁻¹⁶ Ω m² in the ab plane and 30.5 along c, with a harmonic mean of 17.7."]}, "run_times": {"this_property": ["r²SCAN single point with band energies, 2 runs (8 atoms, 576 k-points): 18 s (bands at 72 k-points) and 25 s (bands at 176 k-points) on 4 vCPUs (AMD EPYC).", "r²SCAN single point with band energies (8 atoms, 576 k-points, bands at 320 k-points): 18 s on 16 vCPUs (AMD EPYC).", "BoltzTraP2, band interpolation and Boltzmann transport, 2 runs (8 atoms, 6 bands): 5 s (72 irreducible k-points) and 5 s (176 irreducible k-points) on 4 vCPUs (AMD EPYC).", "Together these used 8.3 vCPU-minutes."]}}